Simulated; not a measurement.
{"formula": "BeSiSb2", "space_group": "I-42d", "property": "band gap", "method": {"name": "HSE06, without phonons or spin–orbit coupling, but for the values that name the coupling", "program": "dft"}, "notes": ["HSE06's band edges were sought on its k-mesh, at points where the ground state's bands lie at or near their edges, and where its own levels pointed to a narrower gap. So a place that symmetry doesn't fix is usually taken from those bands, and is only rough.", "The change that spin–orbit coupling makes to the gap is from HSE06 made self-consistent with it.", "In our tests on 16 gaps under 4 eV, HSE06 with the coupling was 0.2 eV narrower than measured on average, and it can be 1 eV narrower in an ionic crystal.", "Coordinates of k are in the reciprocal axes of the conventional cell."], "structure": {"cell": {"a": 5.795, "c": 11.588}, "sites": [["Be", "4a", 0, 0, 0], ["Si", "4b", 0, 0, 0.5], ["Sb", "8d", 0.2283, 0.25, 0.125]], "relaxed_in": "r²SCAN+rVV10", "starting_structure": "a calculated one from the Alexandria database"}, "values": {"band_gap_eV": 0.92, "gap_type": "indirect", "valence_top_at": "Γ", "conduction_bottom_at": "near k = (0, 0, 0.89)", "least_direct_gap_eV": 1.33, "least_direct_gap_at": "near k = (0.01, 0, 0.08)", "band_gap_with_spin_orbit_eV": 0.73, "least_direct_gap_with_spin_orbit_eV": 1.14}, "ground_state": {"method": "r²SCAN+rVV10", "program": "dft", "energy_above_hull_meV_per_atom": 39, "band_gap_eV": 0.58, "band_gap_with_spin_orbit_eV": 0.4, "magnetic_order": "none"}, "notes_on_the_results": {"on_the_method": {"known_error": "In our tests on 27 semiconductors to which it gave under 1 eV, HSE06 missed the measured gap by 0.2 eV on average."}}, "run_times": {"this_property": ["HSE06 single point with band energies, 2 runs (8 atoms, bands at 3 k-points): 12 s (16 k-points) and 22 s (75 k-points) on 16 vCPUs.", "HSE06+SOC single point with band energies (8 atoms, 16 k-points, bands at 3 k-points): 44 s on 16 vCPUs (AMD EPYC).", "Together these used 21 vCPU-minutes."]}}